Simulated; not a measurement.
{"formula": "NbAuZnAl", "space_group": "Pmmm", "property": "plasma frequency and Fermi velocity", "method": {"name": "r²SCAN", "program": "The DFT code and BoltzTraP2 26.3.1", "known_error": "In our tests on 28 metals, its plasma frequencies missed the measured ones by 13% in the median and were mostly too high, most of all in the magnets Fe and FeSn, at 1.7 and 2.6 times the measured."}, "notes": ["BoltzTraP2 interpolated the bands from 510 irreducible k-points. The sums over the Fermi surface are at 300 K, without spin–orbit coupling. The plasma frequency is Drude's, unscreened. All electrons are taken to have one mean free path λ, which isn't calculated. Correlations that make electrons heavier are left out."], "structure": {"cell": {"a": 3.795, "b": 4.071, "c": 4.132}, "sites": [["Nb", "1a", 0, 0, 0], ["Au", "1g", 0, 0.5, 0.5], ["Zn", "1d", 0.5, 0, 0.5], ["Al", "1f", 0.5, 0.5, 0]], "relaxed_in": "r²SCAN", "starting_structure": "a calculated one from the Alexandria database"}, "values": {"plasma_frequency_eV": 4.51, "rms_fermi_velocity_1e5_m_per_s": 5.06, "resistivity_times_mean_free_path_1e-16_ohm_m2": 13.7, "lowest_plasma_frequency_eV": 4.37, "highest_plasma_frequency_eV": 4.63, "resistivity_times_mean_free_path_along_best_axis_1e-16_ohm_m2": 12.2, "resistivity_times_mean_free_path_along_worst_axis_1e-16_ohm_m2": 15.6}, "ground_state": {"method": "r²SCAN", "program": "dft", "energy_above_hull_meV_per_atom": 58, "magnetic_order": "none"}, "notes_on_the_results": {"notes": ["The plasma frequency is 4.63 eV along a, 4.53 along b and 4.37 along c, with a root mean square of 4.51. On their own k-mesh, these sums have 0.49 states per eV and atom at the Fermi level.", "The resistivity times λ is 12.2 × 10⁻¹⁶ Ω m² along a, 13.7 along c and 15.6 along b, with a harmonic mean of 13.7."]}, "run_times": {"this_property": ["r²SCAN single point with band energies, 3 runs (4 atoms, 686 k-points): from 11 s (bands at 200 k-points) to 11 s (bands at 320 k-points) on 4 vCPUs (AMD EPYC), summing to 33 s.", "BoltzTraP2, band interpolation and Boltzmann transport, 2 runs (4 atoms, 3 bands): 7 s (200 irreducible k-points) and 9 s (510 irreducible k-points) on 4 vCPUs (AMD EPYC).", "Together these used 3.3 vCPU-minutes."]}}